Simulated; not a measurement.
{"material": "amorphous Hf₂Sc₂O₇ on monolayer WSe₂", "family": "amorphous insulators on monolayer channels", "design": {"channel": "WSe2", "host": "Hf", "guest": "Sc", "share": 0.5, "nitrogen": 0}, "what": "one periodic stack of amorphous Hf₂Sc₂O₇ and monolayer WSe₂, with two interfaces", "formula": "Hf22Sc22W12H8O81Se24", "method": "A stack is periodic, with one perfect trigonal prismatic sheet of 12 formula units between the two faces of a film of the insulator. The film was melted and quenched alone by the learned potential PET-MAD, with every mass set to 25 u, and four hydrogens on each face, which extra anions balance (two H₂O in an oxide). Restraints kept it within 21 Å, the anions apart, and each hydrogen on an anion near its face. That potential, with D3's dispersion, laid the sheet on the film and set the stack's height. Then r²SCAN+rVV10 relaxed its atoms for up to about eight steps at Γ, and r²SCAN at one other k-point lined up the sheet and the film's middle by the potentials at their atoms. The insulator's edges are medians over 6 cells of the glass alone, which PET-MAD quenched and r²SCAN relaxed. They are from PBE0 with 1/ε∞ of exact exchange, in one snapshot of PET-MAD's zero-point and 300 K vibrations. The sheet is cut from the 2H crystal, as r²SCAN+rVV10 relaxes that. Its edges are the free sheet's in HSE06, each moved as spin–orbit coupling moves r²SCAN's. The code is our DFT code, but for the crystal, the spin–orbit shifts and the glass's ε∞, which are VASP's.", "check_against_measurements": {"summary": "This method failed its check, against 20 barriers for holes by photoemission on MoS₂ and WS₂ of one or more layers. A change of insulator was 1.31 eV off (root mean square), where 0.5 was allowed and predicting no change gives 1.28. The values were 1.0 eV off, and the worst, one each of TiO₂ and ZnO, 2.5 eV. Three changes of channel on silica were 0.95 eV off, against 0.57. Six conduction edges by internal photoemission were from 0.4 eV too low to 1.4 eV too high. These figures are from before hydrogen was tethered to the anions in the melt. The channel's gap, which the barrier for electrons subtracts, is unchecked, as are the density, the permittivity and the bonds.", "properties": {}}, "caveats": ["The barriers rest on the dipoles of the film's faces, which the potential and the assumed amount of hydrogen set, and the standard errors leave that out. The potential feels no long-range field, and nothing keeps a film unpolarised. So a stack's barriers are for the film's middle, between faces whose own can differ by 2 eV. An insulator that is grown on a sheet may meet it quite differently, and its screening of the sheet's gap isn't included.", "A stack has a gap if r²SCAN gives it over 0.3 eV at its one k-point. The others are averaged in, and the mean is unsound if they are the majority.", "By our own rule, a cell is partly crystallised if its cations' strongest Bragg peak is over half a perfect crystal's. Glassy ones have 0.15 to 0.4 of it, and some lie between.", "The hybrid's gaps of these glasses can miss those of real films by about 2 eV either way. Silica's is 9.9 eV against a measured 8.9 (Afanas'ev and Stesmans, 2000).", "The quick quench leaves defects in some films, such as molecules of water, or silicon with under four anions."], "this_stack": {"electron_barrier_ev": 1.933, "hole_barrier_ev": 2.383, "r2scan_gap_at_one_k_point_ev": 2.268}, "mean_of_all_stacks": {"electron_barrier_ev": 2.032, "hole_barrier_ev": 2.284, "percent_with_a_gap": 100.0}, "partly_crystallised": false, "strongest_bragg_peak_of_the_cations": 0.227, "closest_pair_across_without_hydrogen": {"atoms": "Se–O", "angstrom": 2.94}, "hydrogens_on_no_anion": 0, "oxygens_with_two_or_more_hydrogens": 0, "quench_ps": 13.8, "structure_from_learned_potential": {"lattice_angstrom": [[11.424, 0.0, 0.0], [-5.712, 9.894, 0.0], [0.0, 0.0, 23.204]], "sites_fractional": [["W", 0.1577, 0.6902, 0.0734], ["Se", 0.8237, 0.3566, 0.0014], ["Se", 0.8245, 0.3561, 0.1454], ["W", 0.3246, 0.0257, 0.0731], ["Se", 0.9897, 0.6891, 0.0032], ["Se", 0.9916, 0.6898, 0.1455], ["W", 0.1574, 0.1911, 0.0736], ["Se", 0.8244, 0.8568, 0.0024], ["Se", 0.8243, 0.8571, 0.1463], ["W", 0.3259, 0.5235, 0.0731], ["Se", 0.9903, 0.189, 0.0015], ["Se", 0.9909, 0.1906, 0.1453], ["W", 0.4928, 0.8577, 0.0743], ["Se", 0.1585, 0.5236, 0.0017], ["Se", 0.1563, 0.5207, 0.1431], ["W", 0.4917, 0.3575, 0.0735], ["Se", 0.1569, 0.0247, 0.0028], ["Se", 0.1579, 0.025, 0.1448], ["W", 0.6581, 0.6901, 0.0743], ["Se", 0.3251, 0.357, 0.0014], ["Se", 0.3248, 0.3569, 0.145], ["W", 0.8241, 0.0236, 0.0741], ["Se", 0.4925, 0.6917, 0.0023], ["Se", 0.491, 0.6896, 0.1454], ["W", 0.6586, 0.1904, 0.0734], ["Se", 0.326, 0.8574, 0.0025], ["Se", 0.3242, 0.8599, 0.1441], ["W", 0.8234, 0.5221, 0.074], ["Se", 0.4916, 0.1908, 0.0015], ["Se", 0.492, 0.1911, 0.1446], ["W", 0.9906, 0.8573, 0.0743], ["Se", 0.6581, 0.5243, 0.002], ["Se", 0.6575, 0.5227, 0.1459], ["W", 0.989, 0.355, 0.0728], ["Se", 0.6579, 0.0228, 0.002], ["Se", 0.6585, 0.0247, 0.1459], ["Sc", 0.3793, 0.5226, 0.6032], ["Sc", 0.6792, 0.4555, 0.4546], ["O", 0.5688, 0.7799, 0.4495], ["Hf", 0.2436, 0.2146, 0.5608], ["O", 0.1004, 0.6116, 0.7188], ["O", 0.6603, 0.085, 0.5131], ["O", 0.4124, 0.8999, 0.458], ["Sc", 0.9239, 0.1752, 0.77], ["O", 0.3894, 0.3737, 0.8227], ["Hf", 0.2891, 0.9914, 0.467], ["O", 0.5674, 0.7711, 0.3286], ["Hf", 0.5636, 0.5693, 0.8183], ["Sc", 0.5656, 0.727, 0.6986], ["Hf", 0.1353, 0.5281, 0.3836], ["O", 0.5954, 0.1969, 0.8537], ["Hf", 0.5515, 0.8709, 0.5244], ["O", 0.8618, 0.0545, 0.3053], ["O", 0.7844, 0.7017, 0.8268], ["O", 0.9155, 0.8718, 0.5303], ["O", 0.6249, 0.7637, 0.7819], ["O", 0.7854, 0.6659, 0.3142], ["O", 0.9816, 0.3175, 0.3951], ["O", 0.4791, 0.0891, 0.6392], ["Hf", 0.2924, 0.9467, 0.6084], ["Hf", 0.282, 0.8454, 0.2914], ["O", 0.0075, 0.3206, 0.8366], ["O", 0.099, 0.124, 0.3829], ["O", 0.8723, 0.4147, 0.7677], ["O", 0.5785, 0.9546, 0.8514], ["O", 0.1714, 0.5538, 0.4688], ["O", 0.1759, 0.1911, 0.2785], ["Hf", 0.7729, 0.2963, 0.6964], ["O", 0.2542, 0.9141, 0.7008], ["O", 0.9301, 0.4676, 0.6471], ["O", 0.7688, 0.2099, 0.6112], ["Sc", 0.6301, 0.4876, 0.5884], ["O", 0.3491, 0.5488, 0.3936], ["O", 0.8756, 0.8615, 0.3901], ["Sc", 0.2093, 0.0692, 0.3337], ["Hf", 0.4581, 0.5672, 0.4638], ["O", 0.1883, 0.7378, 0.6273], ["O", 0.4188, 0.8781, 0.5766], ["O", 0.5844, 0.3078, 0.3054], ["O", 0.1675, 0.4952, 0.5842], ["Hf", 0.1805, 0.8513, 0.8194], ["Sc", 0.2255, 0.6818, 0.5437], ["O", 0.1894, 0.8548, 0.5333], ["Hf", 0.6038, 0.486, 0.3172], ["O", 0.0876, 0.8607, 0.4361], ["Sc", 0.9812, 0.7427, 0.5103], ["O", 0.0172, 0.6412, 0.8365], ["O", 0.1925, 0.461, 0.7539], ["O", 0.3031, 0.6961, 0.2505], ["O", 0.8366, 0.001, 0.824], ["O", 0.4888, 0.8713, 0.7386], ["O", 0.3594, 0.0225, 0.809], ["Sc", 0.9913, 0.9992, 0.4533], ["O", 0.6885, 0.2919, 0.419], ["O", 0.6035, 0.6447, 0.6204], ["O", 0.875, 0.0807, 0.4707], ["O", 0.4655, 0.6265, 0.8695], ["O", 0.3596, 0.0975, 0.3906], ["O", 0.3163, 0.2026, 0.735], ["O", 0.2948, 0.7327, 0.3578], ["O", 0.4038, 0.1091, 0.5345], ["O", 0.2432, 0.0963, 0.6273], ["Sc", 0.8527, 0.1183, 0.5572], ["Sc", 0.8748, 0.4287, 0.5655], ["O", 0.1645, 0.8826, 0.9004], ["O", 0.6616, 0.0556, 0.3863], ["O", 0.1874, 0.0956, 0.4924], ["Hf", 0.8339, 0.5609, 0.7988], ["O", 0.3057, 0.3981, 0.514], ["Sc", 0.077, 0.5166, 0.7996], ["Sc", 0.3722, 0.5864, 0.3075], ["Hf", 0.2976, 0.7624, 0.708], ["O", 0.0625, 0.2043, 0.5632], ["Sc", 0.7654, 0.842, 0.3254], ["O", 0.5945, 0.5366, 0.5084], ["Hf", 0.1147, 0.4482, 0.6718], ["O", 0.1679, 0.4372, 0.3136], ["O", 0.7354, 0.1304, 0.746], ["O", 0.3677, 0.6527, 0.6652], ["O", 0.6412, 0.4405, 0.8218], ["Sc", 0.4685, 0.7722, 0.826], ["Sc", 0.4642, 0.2504, 0.8097], ["O", 0.4168, 0.6609, 0.5349], ["O", 0.8568, 0.6187, 0.4455], ["O", 0.7731, 0.8463, 0.6898], ["O", 0.001, 0.0651, 0.7388], ["Hf", 0.8496, 0.8646, 0.7713], ["Sc", 0.1156, 0.3823, 0.5128], ["Sc", 0.1387, 0.0203, 0.7078], ["O", 0.8526, 0.6359, 0.7211], ["Sc", 0.5511, 0.1629, 0.3594], ["O", 0.003, 0.8588, 0.6471], ["Hf", 0.9547, 0.7269, 0.3727], ["O", 0.0138, 0.5925, 0.3585], ["O", 0.9099, 0.3096, 0.513], ["Sc", 0.31, 0.3793, 0.7442], ["Sc", 0.0534, 0.2316, 0.3314], ["Sc", 0.4529, 0.2358, 0.6721], ["O", 0.3103, 0.0361, 0.2622], ["O", 0.9562, 0.2802, 0.6949], ["O", 0.0455, 0.8804, 0.7765], ["O", 0.6858, 0.3668, 0.532], ["O", 0.0185, 0.6011, 0.5401], ["O", 0.7173, 0.9146, 0.5752], ["O", 0.5574, 0.4863, 0.399], ["O", 0.2429, 0.374, 0.6577], ["Hf", 0.9862, 0.6716, 0.6594], ["Hf", 0.8123, 0.8067, 0.6073], ["Hf", 0.5947, 0.1781, 0.5694], ["O", 0.5729, 0.2301, 0.741], ["O", 0.2697, 0.7316, 0.8011], ["O", 0.8366, 0.6358, 0.5941], ["Hf", 0.8036, 0.2009, 0.4378], ["O", 0.4964, 0.5358, 0.7332], ["Hf", 0.5556, 0.0545, 0.7867], ["O", 0.4663, 0.4992, 0.2753], ["O", 0.4642, 0.9684, 0.3195], ["O", 0.6525, 0.3488, 0.6407], ["O", 0.4314, 0.3558, 0.6031], ["Hf", 0.4967, 0.8597, 0.3862], ["O", 0.1209, 0.861, 0.3207], ["H", 0.2317, 0.2421, 0.2464], ["H", 0.7869, 0.0709, 0.3093], ["H", 0.2532, 0.6439, 0.2172], ["H", 0.3941, 0.1045, 0.2455], ["H", 0.7488, 0.9765, 0.8414], ["H", 0.0857, 0.8095, 0.9184], ["H", 0.5784, 0.1468, 0.889], ["H", 0.062, 0.3068, 0.8645]]}, "structure_after_r2scan": {"lattice_angstrom": [[11.424, 0.0, 0.0], [-5.712, 9.894, 0.0], [0.0, 0.0, 23.204]], "sites_fractional": [["W", 0.1329, 0.7033, 0.0702], ["Se", 0.7976, 0.3684, 0.9981], ["Se", 0.7988, 0.369, 0.1431], ["W", 0.2979, 0.0359, 0.0708], ["Se", 0.964, 0.7016, 0.9996], ["Se", 0.9658, 0.7024, 0.1426], ["W", 0.1326, 0.2033, 0.0711], ["Se", 0.7991, 0.8699, 0.9988], ["Se", 0.7989, 0.8687, 0.1433], ["W", 0.3004, 0.5364, 0.0703], ["Se", 0.9649, 0.2014, 0.9989], ["Se", 0.9658, 0.2033, 0.1431], ["W", 0.4669, 0.8694, 0.072], ["Se", 0.1325, 0.5358, 0.9982], ["Se", 0.1308, 0.5342, 0.1407], ["W", 0.4654, 0.3701, 0.0706], ["Se", 0.1323, 0.0374, 0.999], ["Se", 0.1321, 0.0366, 0.1434], ["W", 0.6329, 0.7024, 0.0707], ["Se", 0.299, 0.3696, 0.9982], ["Se", 0.2993, 0.3701, 0.1428], ["W", 0.7987, 0.0358, 0.0714], ["Se", 0.4669, 0.7046, 0.9989], ["Se", 0.4675, 0.7016, 0.1429], ["W", 0.6327, 0.2028, 0.0711], ["Se", 0.3023, 0.8702, 0.9994], ["Se", 0.2981, 0.8696, 0.1423], ["W", 0.7979, 0.5346, 0.0708], ["Se", 0.465, 0.2023, 0.999], ["Se", 0.4654, 0.2034, 0.1424], ["W", 0.966, 0.8704, 0.071], ["Se", 0.6321, 0.5359, 0.9983], ["Se", 0.6323, 0.5354, 0.143], ["W", 0.9637, 0.368, 0.0702], ["Se", 0.6322, 0.0355, 0.9994], ["Se", 0.6331, 0.0369, 0.1439], ["Sc", 0.3918, 0.5267, 0.6091], ["Sc", 0.678, 0.4456, 0.458], ["O", 0.5707, 0.7784, 0.4522], ["Hf", 0.2571, 0.2127, 0.5586], ["O", 0.1265, 0.5921, 0.7126], ["O", 0.6742, 0.0669, 0.5092], ["O", 0.4183, 0.9255, 0.4476], ["Sc", 0.9489, 0.1901, 0.7717], ["O", 0.4059, 0.3725, 0.8252], ["Hf", 0.2828, 0.9892, 0.4641], ["O", 0.5698, 0.7645, 0.3296], ["Hf", 0.5809, 0.57, 0.8178], ["Sc", 0.5881, 0.7364, 0.7015], ["Hf", 0.1388, 0.5232, 0.3855], ["O", 0.6046, 0.1994, 0.8568], ["Hf", 0.5748, 0.8603, 0.5315], ["O", 0.8796, 0.0453, 0.2975], ["O", 0.8024, 0.6967, 0.8228], ["O", 0.9185, 0.8603, 0.53], ["O", 0.6481, 0.7722, 0.7852], ["O", 0.7841, 0.6579, 0.3155], ["O", 0.9911, 0.313, 0.3968], ["O", 0.482, 0.0921, 0.6342], ["Hf", 0.2918, 0.9467, 0.6082], ["Hf", 0.2783, 0.838, 0.2966], ["O", 0.0027, 0.3257, 0.8461], ["O", 0.089, 0.1073, 0.3784], ["O", 0.8888, 0.4089, 0.7619], ["O", 0.5863, 0.9495, 0.8576], ["O", 0.1698, 0.5526, 0.4722], ["O", 0.2068, 0.2186, 0.2812], ["Hf", 0.7718, 0.282, 0.6958], ["O", 0.2662, 0.9113, 0.7019], ["O", 0.9325, 0.4476, 0.6465], ["O", 0.7531, 0.2038, 0.6071], ["Sc", 0.6357, 0.4831, 0.5922], ["O", 0.3476, 0.5388, 0.3959], ["O", 0.8683, 0.8484, 0.3921], ["Sc", 0.2144, 0.0725, 0.3301], ["Hf", 0.4628, 0.5605, 0.4644], ["O", 0.22, 0.745, 0.6266], ["O", 0.4478, 0.909, 0.5679], ["O", 0.5883, 0.3048, 0.3119], ["O", 0.1825, 0.4931, 0.5871], ["Hf", 0.1888, 0.8449, 0.8199], ["Sc", 0.2348, 0.6771, 0.5446], ["O", 0.1987, 0.848, 0.5313], ["Hf", 0.6019, 0.4803, 0.3196], ["O", 0.0839, 0.8514, 0.4374], ["Sc", 0.9851, 0.732, 0.5122], ["O", 0.0264, 0.636, 0.8308], ["O", 0.1424, 0.3861, 0.7568], ["O", 0.3001, 0.6982, 0.2495], ["O", 0.8607, 0.0134, 0.8284], ["O", 0.5032, 0.8712, 0.7435], ["O", 0.3685, 0.0133, 0.8116], ["Sc", 0.9899, 0.9883, 0.453], ["O", 0.6872, 0.2758, 0.4266], ["O", 0.6188, 0.6461, 0.6238], ["O", 0.8929, 0.0842, 0.4759], ["O", 0.4887, 0.6268, 0.8723], ["O", 0.3561, 0.1024, 0.389], ["O", 0.3296, 0.203, 0.7365], ["O", 0.3024, 0.7248, 0.3599], ["O", 0.3935, 0.115, 0.5325], ["O", 0.2474, 0.0972, 0.6285], ["Sc", 0.8666, 0.1224, 0.5628], ["Sc", 0.8621, 0.412, 0.5672], ["O", 0.1541, 0.8825, 0.8979], ["O", 0.6754, 0.0512, 0.3849], ["O", 0.181, 0.0925, 0.4901], ["Hf", 0.8481, 0.5584, 0.7889], ["O", 0.3118, 0.3935, 0.5115], ["Sc", 0.0866, 0.5088, 0.8009], ["Sc", 0.3737, 0.5873, 0.3091], ["Hf", 0.3154, 0.7626, 0.7086], ["O", 0.0766, 0.2092, 0.5679], ["Sc", 0.7676, 0.837, 0.3252], ["O", 0.6004, 0.5348, 0.5102], ["Hf", 0.1041, 0.4165, 0.671], ["O", 0.1703, 0.4399, 0.3134], ["O", 0.7511, 0.1308, 0.7533], ["O", 0.403, 0.6747, 0.6635], ["O", 0.6525, 0.4356, 0.8073], ["Sc", 0.4832, 0.7695, 0.8292], ["Sc", 0.4751, 0.2462, 0.8092], ["O", 0.4235, 0.659, 0.5379], ["O", 0.8618, 0.6035, 0.4477], ["O", 0.8004, 0.8445, 0.693], ["O", 0.0205, 0.0699, 0.7419], ["Hf", 0.8683, 0.8737, 0.7758], ["Sc", 0.1232, 0.379, 0.5152], ["Sc", 0.1534, 0.0207, 0.71], ["O", 0.8841, 0.6359, 0.7126], ["Sc", 0.5508, 0.1541, 0.3641], ["O", 0.0319, 0.8494, 0.6387], ["Hf", 0.9538, 0.7197, 0.3739], ["O", 0.0235, 0.5938, 0.3582], ["O", 0.9165, 0.3074, 0.5157], ["Sc", 0.3112, 0.3699, 0.7503], ["Sc", 0.0594, 0.2299, 0.3296], ["Sc", 0.4669, 0.2393, 0.6721], ["O", 0.308, 0.0228, 0.2607], ["O", 0.9415, 0.2423, 0.6831], ["O", 0.0593, 0.8802, 0.7767], ["O", 0.6727, 0.3482, 0.5358], ["O", 0.0263, 0.6001, 0.5558], ["O", 0.7373, 0.9154, 0.5822], ["O", 0.5594, 0.482, 0.4018], ["O", 0.2619, 0.3829, 0.6638], ["Hf", 0.0098, 0.6578, 0.6493], ["Hf", 0.8317, 0.7997, 0.6101], ["Hf", 0.5798, 0.142, 0.5583], ["O", 0.5753, 0.2094, 0.74], ["O", 0.2781, 0.717, 0.8006], ["O", 0.841, 0.6266, 0.591], ["Hf", 0.8115, 0.1909, 0.4385], ["O", 0.4911, 0.5449, 0.7387], ["Hf", 0.5705, 0.0516, 0.792], ["O", 0.4574, 0.485, 0.2792], ["O", 0.4635, 0.9643, 0.322], ["O", 0.6658, 0.3695, 0.6528], ["O", 0.4371, 0.3554, 0.6039], ["Hf", 0.5045, 0.8616, 0.3879], ["O", 0.1188, 0.8584, 0.3232], ["H", 0.2848, 0.3013, 0.2677], ["H", 0.8234, 0.0632, 0.2721], ["H", 0.2338, 0.6342, 0.2227], ["H", 0.3951, 0.0911, 0.2465], ["H", 0.7744, 0.9892, 0.8467], ["H", 0.0625, 0.8245, 0.9111], ["H", 0.5786, 0.1491, 0.8924], ["H", 0.9809, 0.2975, 0.8856]]}, "definitions": "The barrier for holes is the channel's valence edge less the insulator's, and that for electrons is the insulator's conduction edge less the channel's. By our own rule, the glass's valence edge passes over one filled level for every 20 anions, which in oxides usually puts it 0.2 to 0.7 eV under the highest, and with nitrogen can put it further. Its conduction edge passes over up to as many empty levels that are spread over fewer than ten atoms.", "run_times": ["r²SCAN and HSE06 on the channel in our DFT code, 2 runs (3 to 12 atoms): 24 to 45 s each on 16 vCPUs (AMD EPYC, Intel Xeon).", "melt, quench and vibrations of the glass with PET-MAD, 6 runs (99 atoms): 1,914 to 2,050 s each on 4 vCPUs (AMD EPYC).", "r²SCAN relaxation of the glass in our DFT code, 6 runs (99 atoms): 105 to 473 s each on 16 vCPUs (AMD EPYC, Intel Xeon).", "levels of the glass in our DFT code, once with HSE06 and twice with dielectric-dependent PBE0, 6 runs (99 atoms): 345 to 867 s each on 16 vCPUs (AMD EPYC, Intel Xeon).", "melt and quench of the film with PET-MAD, 16 runs (133 atoms): 2,034 to 2,488 s each on 4 vCPUs (AMD EPYC).", "relaxation of the sheet on the film with PET-MAD and D3, 16 runs (169 atoms): 428 to 717 s each on 4 vCPUs (AMD EPYC).", "r²SCAN+rVV10 relaxation of the stack in our DFT code, 16 runs (169 atoms): 106 to 193 s each on 16 vCPUs (AMD EPYC)."]}